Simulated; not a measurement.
{"material": "amorphous Si₀.₉P₀.₁O₂.₀₅ on 4H-SiC", "family": "amorphous insulators on GaN and silicon carbide", "design": {"channel": "4H-SiC", "host": "Si", "guest": "P", "share": 0.1, "nitrogen": 0}, "what": "one cell of amorphous Si₀.₉P₀.₁O₂.₀₅", "formula": "O78P4Si34", "method": "Quenched from the melt with the learned potential PET-MAD, which also gave the vibrations, and relaxed with its cell in r²SCAN (our DFT code). The gap with vibrations is from one snapshot, so its difference from the gap at rest is noisy. A gap is at Γ. It passes over one filled level for every 20 anions, and up to as many empty ones that are spread over fewer than ten atoms. The optical permittivity is from r²SCAN in VASP.", "check_against_measurements": {"summary": "Barriers for holes were compared with 18 photoemission values from three groups, mostly of simple oxides on GaN. A change of insulator within one group's values was 0.63 eV off, against 1.03 eV for predicting no change, but among the metal oxides alone it was hardly better than predicting no change. Barriers for electrons failed the same check (1.6 eV off, no better than no change), and oxynitrides, the interface's own dipole and the other properties are unchecked.", "properties": {"barrier for holes": {"bar": "missed, with an error in a change of 0.63 eV, where 0.5 was allowed and predicting no change gives 1.03", "least_change_taken_as_resolved": "0.65 eV"}}, "failed": {"barrier for electrons": "an error in a change of 1.63 eV, against a bar of 0.50 and 1.60 for predicting no change"}}, "known_limit": "Against 12 measured cases on GaN and SiC, ten of this method's conduction edges were within about 0.8 eV, as often high as low. MgO's was about 3 eV too low, and that of an oxide of Al and Ti 1.5 eV too high. So a change in the barrier for electrons between insulators was no better than predicting none.", "caveats": ["By our own rule, a cell is partly crystallised if its cations' strongest Bragg peak is over half a perfect crystal's. Glassy ones have 0.15 to 0.4 of it, and some lie between.", "The hybrid's gaps of these glasses can miss those of real films by about 2 eV either way. Silica's is 9.9 eV against a measured 8.9 (Afanas'ev and Stesmans, 2000), and MgO's barriers on GaN are 2.3 eV for holes and 0.1 for electrons, against a measured 1.2 and 2.8 (Supardan and colleagues, 2019)."], "quench_ps": 13.8, "partly_crystallised": false, "density_g_cm3": 2.202, "optical_permittivity_zz": 2.093, "gap_ev": {"r2scan": 6.023, "hse06": 7.109, "dielectric_dependent_pbe0": 10.229, "dielectric_dependent_pbe0_with_vibrations": 10.099}, "cations": {"P": {"anions_around": 4.0, "median_bond_angstrom": 1.573}, "Si": {"anions_around": 4.0, "median_bond_angstrom": 1.619}}, "largest_force_left_ev_angstrom": 0.018, "structure_from_learned_potential": {"lattice_angstrom": [[12.041, 0.0, 0.0], [0.0, 12.041, 0.0], [0.0, 0.0, 12.041]], "sites_fractional": [["O", 0.4963, 0.547, 0.4384], ["O", 0.8239, 0.1344, 0.5953], ["O", 0.0191, 0.7743, 0.6142], ["O", 0.4431, 0.1416, 0.6301], ["Si", 0.4728, 0.7834, 0.8948], ["Si", 0.0563, 0.8275, 0.7347], ["Si", 0.0342, 0.616, 0.824], ["Si", 0.9339, 0.6665, 0.6139], ["O", 0.5117, 0.106, 0.2692], ["O", 0.8466, 0.1423, 0.7827], ["O", 0.357, 0.1629, 0.058], ["Si", 0.6027, 0.7422, 0.1153], ["O", 0.678, 0.6576, 0.3928], ["O", 0.8381, 0.7198, 0.9528], ["Si", 0.8593, 0.2504, 0.0342], ["Si", 0.1202, 0.6383, 0.0674], ["Si", 0.6817, 0.4122, 0.6347], ["O", 0.2769, 0.5196, 0.9174], ["O", 0.2935, 0.5219, 0.4975], ["Si", 0.1373, 0.0719, 0.7439], ["O", 0.8585, 0.3041, 0.1598], ["Si", 0.2579, 0.0828, 0.112], ["O", 0.3788, 0.8428, 0.9684], ["Si", 0.5116, 0.3591, 0.7948], ["O", 0.5128, 0.3071, 0.082], ["O", 0.6111, 0.3429, 0.8813], ["Si", 0.3856, 0.1451, 0.2965], ["O", 0.9838, 0.234, 0.9877], ["O", 0.7269, 0.5337, 0.9308], ["O", 0.9514, 0.3208, 0.6664], ["O", 0.7981, 0.1301, 0.0393], ["O", 0.9189, 0.6495, 0.7519], ["O", 0.735, 0.7963, 0.7704], ["Si", 0.0212, 0.4377, 0.6567], ["O", 0.5567, 0.3769, 0.6682], ["O", 0.6495, 0.189, 0.7167], ["O", 0.3268, 0.3286, 0.6146], ["O", 0.5738, 0.0668, 0.4729], ["O", 0.9889, 0.4432, 0.2442], ["Si", 0.2924, 0.84, 0.0705], ["Si", 0.7482, 0.9064, 0.2399], ["Si", 0.925, 0.1892, 0.6754], ["O", 0.8428, 0.9444, 0.1536], ["O", 0.4088, 0.6844, 0.8284], ["O", 0.8797, 0.6173, 0.3163], ["O", 0.6774, 0.2214, 0.3575], ["O", 0.4858, 0.8294, 0.38], ["O", 0.7575, 0.4252, 0.7457], ["Si", 0.7358, 0.3291, 0.4081], ["O", 0.1982, 0.7457, 0.052], ["Si", 0.3534, 0.2194, 0.6896], ["Si", 0.3624, 0.5592, 0.8176], ["O", 0.3465, 0.8311, 0.1937], ["O", 0.7911, 0.9304, 0.9388], ["O", 0.1365, 0.41, 0.5968], ["O", 0.8101, 0.3384, 0.9495], ["O", 0.7035, 0.656, 0.1159], ["O", 0.8466, 0.704, 0.5186], ["Si", 0.6361, 0.8707, 0.7161], ["P", 0.399, 0.2779, 0.1068], ["O", 0.5132, 0.7002, 0.2041], ["Si", 0.9417, 0.5657, 0.2098], ["O", 0.1354, 0.9368, 0.7261], ["Si", 0.8293, 0.8227, 0.8654], ["O", 0.8014, 0.8206, 0.329], ["O", 0.9819, 0.0153, 0.0097], ["O", 0.0455, 0.6115, 0.9577], ["O", 0.0529, 0.4901, 0.7783], ["Si", 0.4471, 0.0714, 0.5188], ["O", 0.2921, 0.0675, 0.2405], ["O", 0.6468, 0.8599, 0.1644], ["O", 0.8635, 0.3346, 0.3643], ["Si", 0.4741, 0.8305, 0.5168], ["Si", 0.6287, 0.5439, 0.4425], ["O", 0.3434, 0.6702, 0.3431], ["O", 0.588, 0.8348, 0.5941], ["P", 0.7428, 0.114, 0.7006], ["O", 0.4671, 0.4808, 0.8284], ["O", 0.9471, 0.8604, 0.8088], ["O", 0.3698, 0.1379, 0.4289], ["O", 0.3069, 0.3633, 0.0591], ["Si", 0.7257, 0.4104, 0.8776], ["Si", 0.2646, 0.4471, 0.6051], ["Si", 0.786, 0.6138, 0.0197], ["P", 0.9418, 0.3218, 0.2602], ["Si", 0.3825, 0.6134, 0.459], ["Si", 0.8504, 0.0051, 0.0346], ["O", 0.4068, 0.9447, 0.543], ["O", 0.2394, 0.9622, 0.0595], ["O", 0.1178, 0.7199, 0.7927], ["O", 0.4063, 0.7164, 0.5463], ["Si", 0.6195, 0.1017, 0.3506], ["O", 0.1196, 0.1048, 0.8717], ["O", 0.145, 0.1463, 0.087], ["Si", 0.4218, 0.76, 0.28], ["O", 0.8735, 0.546, 0.0959], ["O", 0.0268, 0.2376, 0.2733], ["O", 0.6721, 0.5309, 0.5699], ["O", 0.6709, 0.4396, 0.3686], ["O", 0.4123, 0.2679, 0.8012], ["P", 0.3081, 0.495, 0.0427], ["O", 0.0417, 0.6492, 0.1752], ["O", 0.5319, 0.8655, 0.8031], ["O", 0.5659, 0.7485, 0.9854], ["O", 0.0378, 0.1206, 0.6665], ["Si", 0.8045, 0.7014, 0.3896], ["O", 0.2922, 0.5318, 0.7071], ["O", 0.3694, 0.2679, 0.2357], ["Si", 0.0582, 0.1233, 0.9887], ["O", 0.4087, 0.5512, 0.0791], ["O", 0.7061, 0.9898, 0.7013], ["O", 0.7073, 0.0127, 0.3086], ["O", 0.9656, 0.5373, 0.5824], ["O", 0.1964, 0.529, 0.0991], ["O", 0.2484, 0.1378, 0.7088], ["O", 0.7371, 0.3306, 0.5425]]}, "structure_after_r2scan": {"lattice_angstrom": [[12.742, -0.692, -0.3], [-0.692, 11.923, 0.152], [-0.3, 0.152, 11.593]], "sites_fractional": [["O", 0.4969, 0.562, 0.4169], ["O", 0.8257, 0.1478, 0.5845], ["O", 0.008, 0.782, 0.6158], ["O", 0.4322, 0.1343, 0.6406], ["Si", 0.4762, 0.787, 0.8877], ["Si", 0.0365, 0.8377, 0.7425], ["Si", 0.0336, 0.6159, 0.8267], ["Si", 0.9377, 0.6582, 0.612], ["O", 0.5088, 0.0802, 0.2678], ["O", 0.8632, 0.1467, 0.7785], ["O", 0.3431, 0.1717, 0.0452], ["Si", 0.6075, 0.737, 0.1174], ["O", 0.694, 0.6374, 0.3652], ["O", 0.8347, 0.721, 0.9611], ["Si", 0.8719, 0.2577, 0.0344], ["Si", 0.1252, 0.6302, 0.0687], ["Si", 0.6677, 0.4052, 0.6295], ["O", 0.2921, 0.4995, 0.9194], ["O", 0.3041, 0.5043, 0.4815], ["Si", 0.1241, 0.0905, 0.7452], ["O", 0.8621, 0.3146, 0.1595], ["Si", 0.256, 0.0731, 0.0987], ["O", 0.382, 0.8448, 0.9422], ["Si", 0.516, 0.3547, 0.8104], ["O", 0.4868, 0.3386, 0.0574], ["O", 0.6192, 0.3303, 0.8885], ["Si", 0.3963, 0.1243, 0.2915], ["O", 0.9949, 0.245, 0.0132], ["O", 0.7346, 0.5207, 0.9357], ["O", 0.9579, 0.3356, 0.6589], ["O", 0.8057, 0.134, 0.0326], ["O", 0.9213, 0.6271, 0.7511], ["O", 0.7248, 0.7912, 0.7754], ["Si", 0.0414, 0.4495, 0.6469], ["O", 0.5517, 0.3658, 0.6764], ["O", 0.6709, 0.1829, 0.7204], ["O", 0.3215, 0.3143, 0.6047], ["O", 0.5721, 0.0752, 0.486], ["O", 0.9831, 0.4598, 0.2656], ["Si", 0.3033, 0.84, 0.0471], ["Si", 0.7535, 0.913, 0.2582], ["Si", 0.9324, 0.2004, 0.6646], ["O", 0.8444, 0.9721, 0.1774], ["O", 0.4195, 0.6748, 0.8259], ["O", 0.9021, 0.6498, 0.3218], ["O", 0.675, 0.2127, 0.3378], ["O", 0.486, 0.8385, 0.3747], ["O", 0.752, 0.4247, 0.7382], ["Si", 0.7066, 0.3318, 0.3959], ["O", 0.2101, 0.7358, 0.0402], ["Si", 0.3515, 0.2126, 0.6919], ["Si", 0.3807, 0.5424, 0.8231], ["O", 0.3681, 0.8359, 0.1707], ["O", 0.7893, 0.9268, 0.9477], ["O", 0.1452, 0.4112, 0.5944], ["O", 0.8273, 0.3378, 0.9354], ["O", 0.6869, 0.6427, 0.1083], ["O", 0.8387, 0.6803, 0.5273], ["Si", 0.6416, 0.8696, 0.7134], ["P", 0.3898, 0.2853, 0.1037], ["O", 0.5203, 0.705, 0.2102], ["Si", 0.9502, 0.5834, 0.2222], ["O", 0.1106, 0.9551, 0.7361], ["Si", 0.821, 0.8241, 0.8711], ["O", 0.8062, 0.83, 0.3514], ["O", 0.972, 0.0227, 0.012], ["O", 0.0384, 0.5975, 0.9645], ["O", 0.0759, 0.5066, 0.7716], ["Si", 0.4514, 0.0647, 0.5299], ["O", 0.2976, 0.0502, 0.2296], ["O", 0.6707, 0.8521, 0.1646], ["O", 0.8227, 0.3801, 0.3517], ["Si", 0.4783, 0.8264, 0.5154], ["Si", 0.617, 0.5376, 0.4237], ["O", 0.345, 0.6692, 0.3269], ["O", 0.5935, 0.8319, 0.586], ["P", 0.7568, 0.1177, 0.6972], ["O", 0.4821, 0.4761, 0.8437], ["O", 0.9304, 0.86, 0.8071], ["O", 0.3795, 0.1184, 0.4273], ["O", 0.2935, 0.3616, 0.0891], ["Si", 0.7335, 0.4011, 0.8751], ["Si", 0.2724, 0.4332, 0.5971], ["Si", 0.7791, 0.6116, 0.0291], ["P", 0.9153, 0.3426, 0.2825], ["Si", 0.3872, 0.6074, 0.4439], ["Si", 0.8492, 0.0114, 0.043], ["O", 0.4187, 0.9313, 0.5552], ["O", 0.2489, 0.9567, 0.0318], ["O", 0.0991, 0.7408, 0.8097], ["O", 0.4113, 0.7052, 0.5413], ["Si", 0.6141, 0.0886, 0.3548], ["O", 0.1033, 0.1348, 0.8713], ["O", 0.147, 0.127, 0.0943], ["Si", 0.4288, 0.7629, 0.2669], ["O", 0.8662, 0.5622, 0.1156], ["O", 0.9724, 0.2553, 0.3374], ["O", 0.6568, 0.5228, 0.5577], ["O", 0.626, 0.422, 0.3558], ["O", 0.4111, 0.264, 0.8092], ["P", 0.2994, 0.493, 0.0548], ["O", 0.0599, 0.6507, 0.1802], ["O", 0.541, 0.87, 0.7946], ["O", 0.5601, 0.7587, 0.9887], ["O", 0.0379, 0.141, 0.6551], ["Si", 0.8109, 0.7, 0.3908], ["O", 0.3165, 0.5113, 0.7039], ["O", 0.3939, 0.2536, 0.2368], ["Si", 0.0539, 0.1338, 0.9963], ["O", 0.3892, 0.5642, 0.1045], ["O", 0.7205, 0.9887, 0.6968], ["O", 0.6941, 0.9999, 0.3284], ["O", 0.9915, 0.5489, 0.5687], ["O", 0.1881, 0.5178, 0.0909], ["O", 0.243, 0.1357, 0.7176], ["O", 0.709, 0.3245, 0.5349]]}, "run_times": ["r²SCAN and HSE06 on the channel's crystal in our DFT code (8 atoms): 8 s on 16 vCPUs (Intel Xeon).", "melt, quench and vibrations of the glass with PET-MAD, 6 runs (116 atoms): 1,612 to 3,331 s each on 4 vCPUs (AMD EPYC, Intel Xeon).", "r²SCAN relaxation of the glass in our DFT code, 6 runs (116 atoms): 200 to 483 s each on 16 vCPUs (AMD EPYC).", "levels of the glass in our DFT code, once with HSE06 and twice with dielectric-dependent PBE0, 6 runs (116 atoms): 255 to 432 s each on 16 vCPUs (AMD EPYC, Intel Xeon).", "melt and quench of the insulator on the channel with PET-MAD, 10 runs (287 atoms): 837 to 2,538 s each on 16 vCPUs (AMD EPYC, Intel Xeon).", "r²SCAN relaxation of the stack in our DFT code, 10 runs (383 atoms): 173 to 317 s each on 16 vCPUs (AMD EPYC)."]}